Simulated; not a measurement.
{"formula": "WPt5Cu2", "space_group": "I4/mmm", "property": "Bader charges", "method": {"name": "r²SCAN, with Bader's analysis of the density", "program": "our DFT code", "known_error": "In our tests on over 100 crystals, our DFT code's and VASP's mean charges of an element differed by 0.01 e in the median, and by about 0.3 e at most, in perchlorates, where our DFT code's match a calculation with all the electrons."}, "notes": ["Sites are numbered by element in the order of the structure's list, and are given only where an element's atoms differ by 0.05 e or more.", "A Bader charge is not an oxidation state: in a salt it's usually smaller, and in an alloy it also counts how the atoms share the space.", "Our own script averages the atoms' charges, and gives any maximum of the density on a bond between two like atoms of a non-metal or metalloid to those atoms.", "Electrons between the atoms, as in an electride, count as an atom's unless the density has a maximum there.", "The values leave out spin–orbit coupling."], "structure": {"cell": {"a": 3.938, "c": 14.844}, "sites": [["W", "2a", 0, 0, 0], ["Pt", "2b", 0, 0, 0.5], ["Pt", "8g", 0, 0.5, 0.1287], ["Cu", "4e", 0, 0, 0.2522]], "relaxed_in": "r²SCAN", "starting_structure": "a calculated one from the Alexandria database"}, "values": {"mean_charges_e": {"W": 1.44, "Pt": -0.43, "Cu": 0.34}, "charges_of_unlike_sites_e": {"Pt1": -0.37, "Pt2": -0.44}, "mean_basin_volumes_Å3": {"W": 12.4, "Pt": 16.3, "Cu": 10.5}}, "ground_state": {"method": "r²SCAN", "program": "our DFT code", "energy_above_hull_meV_per_atom": 54, "magnetic_order": "none"}, "run_times": {"this_property": ["Our DFT code, r²SCAN single point with Bader charges (8 atoms, 800 k-points): 26 s on 4 vCPUs (AMD EPYC)."]}}